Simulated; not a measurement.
{"formula": "NbO2", "space_group": "I4_1/a", "property": "barrier to an ion's migration", "of": {"ion": "O", "charge": -2, "mechanism": "interstitial", "path": "the easiest"}, "method": {"name": "r²SCAN in a supercell, on paths from nudged elastic bands in the learned potential PET-OMat", "program": "The DFT code, with UPET 0.3.1 and ASE 3.30 for the paths", "known_error": "For insulators' own interstitials we have compared only four barriers with measurements, and plain r²SCAN was 0.2 to 0.4 eV too low for F in three fluorites, and 0.06 for Ag in AgBr."}, "notes": ["Within one search, any second potential only recalculates the energies, with no atom moved, and its figures aren't given here."], "structure": {"origin_choice": 2, "cell": {"a": 13.728, "c": 5.99}, "sites": [["Nb", "16f", 0.114, 0.1245, 0.4736], ["Nb", "16f", 0.1251, 0.3845, 0.2205], ["O", "16f", 0.0127, 0.3743, 0.9899], ["O", "16f", 0.0258, 0.3757, 0.5031], ["O", "16f", 0.125, 0.0129, 0.2573], ["O", "16f", 0.125, 0.0239, 0.7486]], "relaxed_in": "r²SCAN", "starting_structure": "a measured one from the Crystallography Open Database"}, "values": {"barrier_eV": null}, "ground_state": {"method": "r²SCAN", "program": "dft", "energy_above_hull_meV_per_atom": 0, "magnetic_order": "none"}, "notes_on_the_results": {"notes": ["No barrier is given, since with the charge of O as a simple ion, the supercell of one of the interstitial's forms has no gap left, so either that isn't its charge or the supercell is too small.", "The search ran in the learned potential PET-OMat, in a supercell of 96 atoms that repeats every 10.2 Å, with the crystal's lattice held. The interstitial is made by adding O²⁻, against a uniform background charge.", "As the potential relaxes it in this supercell, without DFT, the interstitial can rest in several forms. Form A is a pair of O atoms 2.23 Å apart that share one O3 site. Form B, which is 0.06 eV higher, is a pair of O atoms 2.25 Å apart that share one O2 site. Form C, which is 0.56 eV higher, is a pair of O atoms 2.25 Å apart that share one O1 site. Form D, which is 0.60 eV higher, is a pair of O atoms 2.26 Å apart that share one O4 site. Form E, which is 0.94 eV higher, is at (0.00, 0.00, 0.38), with 4 Nb at 2.10 to 2.35 Å and 4 O at 2.37 to 2.40 Å. Form F, which is 0.96 eV higher, is at (0.00, 0.25, 0.62), with 4 Nb at 2.24 Å and 8 O at 2.40 to 2.79 Å. In r²SCAN, form B is the lowest, and form E is 0.69 eV higher, form A is 0.83 eV higher and form F is 0.84 eV higher.", "Energies are counted from the interstitial's lowest form, and the potential's values, in the same supercell, are in brackets. Those, and the lengths of the hops, come from structures that the potential relaxed and DFT didn't. The interstitial's hops calculated in r²SCAN are one from form B to form F, in which 2 atoms move together, by 1.15 and 1.03 Å, with its saddle at 0.79 eV (1.06); one from form B to form E, in which 2 atoms move together, by 1.13 and 0.94 Å, at 1.88 eV (1.12); one from form B to form E, in which 2 atoms move together, by 1.18 and 1.13 Å, at 1.92 eV (1.03).", "DFT's steps broke off before they had settled the saddle at 1.88 eV and the saddle at 1.92 eV, so each of those energies is only the last step's, and is no result. The potential's own energies, on structures that it relaxed and DFT didn't, give 1.12 eV in this supercell. Taken as they stand, DFT's give a path in all three directions at 1.88 eV. That figure comes from a run that broke down, so it is no result. The path also needs 1 other kind of hop, with a lower saddle, which only the potential calculated.", "The remaining notes are on the crystal's structure and ground state.", "At its size, the gap in r²SCAN is typically 20 to 40% too narrow, by our tests, and can be under half the real one."]}, "run_times": {"this_property": ["The learned potential PET-MAD, relaxations and nudged elastic bands for an interstitial's hops (97 atoms, at least 2 paths, minima and saddles relaxed again with 289 atoms): 41 min on 16 vCPUs (Intel Xeon).", "The learned potential PET-OMat, relaxations and nudged elastic bands for an interstitial's hops (97 atoms, at least 6 paths, minima and saddles relaxed again with 289 atoms): 69 min on 16 vCPUs (AMD EPYC).", "The learned potential PET-OMat, finite-difference Hessian to precondition DFT's steps, 7 runs (97 atoms): 72 to 79 s each on 4 vCPUs (AMD EPYC), summing to 8.7 min.", "r²SCAN single point, 60 runs (97 atoms, 6 k-points, charged cell): 14 to 26 s each on 16 vCPUs, summing to 21 min.", "Together these used 35 vCPU-hours."]}}